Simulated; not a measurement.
{"formula": "NdHO", "space_group": "P4/nmm", "property": "band gap under pressure", "method": {"name": "r²SCAN, from cells of slightly less and more volume with the shape and atoms relaxed, at 0 K", "program": "our DFT code", "known_error": "In our tests of r²SCAN on nine mostly stiff crystals without moments, the gap's dE/d ln V was on average 1.0 eV from the measured one and its dE/dP 7 meV per GPa, though a soft crystal's error per GPa can be many times that; none of those tests used our PAW files with 4f in the core."}, "notes": ["With 4f held in the core, the band edges are those of the other electrons, and the real crystal may have a 4f level between them.", "The remaining notes are on the crystal's structure and ground state.", "A real form can lie above another if it is made at high pressure or temperature. DFT can also misrank two forms, as r²SCAN puts rutile above anatase, and hcp Co above bcc.", "Nd is calculated as trivalent, with its 4f electrons held in the core, so their moment and levels are left out. Its PAW file is pslibrary's, regenerated with an added f projector that was set by agreement with VASP.", "The gap in r²SCAN is usually too narrow, but the 4f levels that are left out, above all Pr's and Tb's, can really lie inside a wide gap, and make the real one narrower still."], "caution": "Some of these results are doubtful; see the notes after them.", "structure": {"origin_choice": 2, "cell": {"a": 7.894, "c": 5.575}, "sites": [["Nd", "2a", 0.75, 0.25, 0], ["Nd", "2c", 0.25, 0.25, 0.0538], ["Nd", "4e", 0, 0, 0.5], ["O", "8i", 0.25, 0.5147, 0.2561], ["H", "8i", 0.25, 0.0206, 0.7529]], "relaxed_in": "r²SCAN", "starting_structure": "a calculated one from the Materials Project"}, "values": {"gap_slope_with_pressure_meV_per_GPa": -5.8, "gap_slope_with_log_volume_eV": 0.66, "least_direct_gap_slope_with_log_volume_eV": -0.16, "hydrostatic_bulk_modulus_GPa": 113}, "ground_state": {"method": "r²SCAN", "program": "our DFT code", "energy_above_hull_meV_per_atom": 25, "band_gap_eV": 2.35, "magnetic_order_without_4f_moments": "none"}, "notes_on_the_results": {"notes": ["With 2% less and more volume (steps of 0.02 in ln V), and the shape and atoms relaxed, the pressure changes by +2.36 and −2.16 GPa, which is a bulk modulus of 113 GPa. Each 1% of volume changes a by 0.32% and c by 0.37%.", "The r²SCAN gap changes by −14 meV when squeezed and by +13 meV when stretched, so dE/d ln V is 0.66 eV and dE/dP is −5.8 meV per GPa.", "The least direct gap changes by +3 meV when squeezed and by −4 meV when stretched, so its dE/d ln V is −0.16 eV and its dE/dP is 1.4 meV per GPa.", "A slope of under 1 eV in the volume is within the method's error, so even its sign is unsure.", "The remaining notes are on the crystal's structure and ground state.", "The crystal lies 25 meV per atom above another structure of this formula, one from our own calculations in space group P-62m."]}, "run_times": {"this_property": ["Our DFT code, r²SCAN relaxation in a fixed cell, 5 runs (24 atoms, 175 k-points): from 10 s (1 step) to 25 s (4 steps) on 16 vCPUs (AMD EPYC), summing to 82 s.", "Our DFT code, r²SCAN single point with band energies, 2 runs (24 atoms, 24 k-points, bands at 31 k-points): 8 to 9 s each on 16 vCPUs (AMD EPYC).", "Our DFT code, r²SCAN single point with band energies (24 atoms, 24 k-points, bands at 22 k-points): 15 s on 4 vCPUs (AMD EPYC).", "Together these used 27 vCPU-minutes."]}}